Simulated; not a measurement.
{"formula": "SrCa2Ni9", "space_group": "R-3m", "property": "electric field gradients and quadrupole couplings", "method": {"name": "r²SCAN", "program": "our DFT code", "known_error": "In our tests on 74 crystals, none a known magnet or with a U, 83 quadrupole couplings lay typically 10% from the measured ones, but small ones can be far off, and in four salts with nearly degenerate d orbitals Fe's Mössbauer splittings were mostly 1.6 to 3 times too large."}, "notes": ["The gradients are for atoms at rest. Vzz is the tensor's principal value of largest size. A coupling is the size of eQVzz/h, for the isotope's tabulated quadrupole moment Q (Stone, IAEA, INDC(NDS)-0833, 2021). A site's number counts its element's sites in the structure's order.", "The gradients are those of the magnetic state, whose order, uneven filling of the orbitals or slight distortion can give a site a gradient or an asymmetry that the structure's symmetry forbids. Where it makes a site's atoms differ, the largest is given. An NQR line leaves out the hyperfine field of that order, which would split it.", "The remaining notes are on the crystal's structure and ground state.", "r²SCAN can give a metal moments that are too large, or that the real one lacks, and can choose the wrong order."], "caution": "Some of these results are doubtful; see the notes after them.", "values": {"sites": {"Sr": {"Vzz_1e21_V_per_m2": 6.46, "asymmetry": 0.0, "isotope": "87Sr", "quadrupole_coupling_size_MHz": 47.6, "highest_NQR_line_MHz": 7.94}, "Ca": {"Vzz_1e21_V_per_m2": 0.29, "asymmetry": 0.0, "Vzz_axis": "along c", "isotope": "43Ca", "quadrupole_coupling_size_MHz": 0.282, "highest_NQR_line_MHz": 0.06}, "Ni1": {"Vzz_1e21_V_per_m2": -1.62, "asymmetry": 0.0, "isotope": "61Ni", "quadrupole_coupling_size_MHz": 6.34, "highest_NQR_line_MHz": 3.17}, "Ni2": {"Vzz_1e21_V_per_m2": 0.07, "asymmetry": 0.0, "isotope": "61Ni", "quadrupole_coupling_size_MHz": 0.291, "highest_NQR_line_MHz": 0.146}, "Ni3": {"Vzz_1e21_V_per_m2": -1.27, "asymmetry": 0.89, "isotope": "61Ni", "quadrupole_coupling_size_MHz": 4.99, "highest_NQR_line_MHz": 2.81}}}, "structure": {"cell": {"a": 5.019, "c": 24.02}, "sites": [["Sr", "3a", 0, 0, 0], ["Ca", "6c", 0, 0, 0.141], ["Ni", "3b", 0, 0, 0.5], ["Ni", "6c", 0, 0, 0.3319], ["Ni", "18h", 0.165, 0.835, 0.4145]], "relaxed_in": "r²SCAN", "starting_structure": "a calculated one from the Alexandria database"}, "ground_state": {"method": "r²SCAN", "program": "our DFT code", "energy_above_hull_meV_per_atom": 26, "magnetic_order": "ferromagnetic", "kind_of_order_is_decided_in_this_method": false}, "notes_on_the_results": {"notes": ["The gradient at Ni1, Ni2 and Ni3 is less sure than the known error says. In our repeats of gradients over 0.3 × 10²¹ V/m² that passed our other checks, our DFT code's and VASP's sizes differed by over a quarter at 17 of 48 sites of Ni and 12 of 44 of Ir, against 4% of all others.", "At Sr, Ni1, Ni2 and Ni3, a coarser mesh of k-points may change the gradient by up to a quarter, or by 0.04 × 10²¹ V/m² where it is small.", "Where the asymmetry is near 1, Vzz's sign and axis say little.", "The remaining notes are on the crystal's structure and ground state.", "The magnetic order is undecided, since the lowest states are too close to rank with confidence."]}, "run_times": {"this_property": ["Our DFT code, r²SCAN single point with electric field gradients, 2 runs (12 atoms, spin-polarised): 31 s (500 k-points) and 32 s (1,323 k-points) on 16 vCPUs (AMD EPYC)."]}}